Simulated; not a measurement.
{"material": "amorphous Sb₉Ge₆S₇₉Se₆", "family": "infrared chalcogenide glasses", "design": {"base": "S", "second": "Sb", "second_percent": 9, "third": "Se", "third_percent": 6, "fourth": "Ge", "fourth_percent": 6}, "nominal_atomic_percent": {"Ge": 6.0, "S": 79.0, "Sb": 9.0, "Se": 6.0}, "method": "One cell of this glass, which learned potentials quenched from the melt and DFT then relaxed. One cell's values scatter about the glass's. The melts were cooled under a load, which was chosen to bring six trial glasses near their measured densities. So fast a quench leaves more disorder than a real glass has, and the composition may really crystallise or unmix. The cells were relaxed in r²SCAN+rVV10 at one k-point, without spin, first by VASP and then more tightly by our DFT code, which moved this cell's atoms by up to 2.66 Å. The density, the neighbours, the spectrum and HSE06's levels are our DFT code's, of the cells as it left them. The moduli, the formation energy and any dielectric constant are VASP's, of the cells as VASP had left them. A cell counts as relaxed if no force is over 0.15 eV/Å. A learned potential proposes how the ions follow a strain or a field, and directions in which it slides are pinned. That can leave one cell's modulus a fifth too high. The moduli are Voigt's averages, an upper bound. Neighbours are counted within 0.4 Å of the sum of their covalent radii but not across four-membered rings, and their means are over the atoms. The mean bond length averages each kind of bond's median. The formation energy is from the elements' crystals and molecules, whose runs had their own cutoff and k-meshes, with no correction. The electrons' responses are plain r²SCAN's. The spectrum is our DFT code's, of independent electrons on a 2×2×2 mesh, with the empty bands raised by HSE06's shift. Tauc's line is fitted where α is 100,000 to 400,000 per cm. The index is at 1550 nm, from that spectrum alone. The index leaves out the defects' absorption, below the Tauc gap or under 0.25 eV in r²SCAN. From that cut up to the foot of the range of Tauc's fit, or to 0.2 eV above the cut if that is higher, ε₂ is capped by a curve of Tauc's form, (1 − cut/E)², which is scaled to meet the spectrum there, so that ε₂ falls to zero with no step. That shape is a choice. The cut, and the share of ε₂ that the cap keeps, are the whole glass's. A nearly gapless cell's index can be a fifth from the others'. In plain r²SCAN this cell's gap is 0.50 eV at Γ, but 0.43 eV on the spectrum's mesh, so a gap at Γ overstates its band gap.", "check_against_measurements": {"summary": "Against measurements on chalcogenide films and glasses, this method's mean error, and its root-mean-square error in a change, were: density 3% low and 4% (32 cases, and 1 with no value); Young's modulus 14% low and 20% (32 cases); index 7% high and 11% (18 cases); dielectric constant κ 4% high and 24% (8 cases, and 2 with no value); Tauc gap 22% low and 29% (27 cases). Over amorphous materials of all sorts, they were 1% high and 2% for 50 bond lengths, and 1% high and 13% for 53 coordination numbers. Between like materials the Tauc gap did no better than predicting no change. There were too few cases to judge dielectric constant κ. No formation energy or thermal conductivity was compared. The check didn't have the cap on the spectrum, or our DFT code's relaxation, spectra and levels, so the errors with those are untested.", "properties": {"density": {"bar": "met", "least_change_taken_as_resolved": "10%"}, "Young's modulus": {"bar": "missed, with an error in a change of 20%, against a bar of 13% and 44% for predicting no change", "least_change_taken_as_resolved": "22%"}, "refractive index": {"bar": "missed, with an error in a change of 11%, against a bar of 3.5% and 22% for predicting no change", "least_change_taken_as_resolved": "13%"}, "mean bond length": {"bar": "missed, with an error in a change of 2.7% among films, against a bar of 2% and 22% for predicting no change", "least_change_taken_as_resolved": "4%"}, "mean coordination number": {"bar": "missed, with an error in a change of 13% (15% among films), against a bar of 10% and 69% for predicting no change", "least_change_taken_as_resolved": "17%"}}, "failed": {"Tauc gap, between like materials": "an error in a change of 29%, against a bar of 9% and 24% for predicting no change"}}, "atoms_in_the_cell": {"Ge": 6, "S": 80, "Sb": 10, "Se": 6}, "density_g_per_cm3": 2.809, "youngs_modulus_gpa": null, "mean_coordination": 2.275, "mean_bond_length_angstrom": 2.244, "formation_energy_ev_per_atom": -0.027, "refractive_index": 2.303, "tauc_gap_ev": 1.999, "bulk_modulus_gpa": null, "shear_modulus_gpa": null, "electronic_dielectric_constant": null, "hse06_gap_between_levels_at_gamma_ev": 0.809, "failures": ["It gave no ions' response. The learned potential, which proposes the ions' moves, kept sliding into other minima."], "structure_from_the_learned_potential": {"cubic_cell_side_angstrom": 13.939, "positions_angstrom": {"Ge": [[11.859, 6.424, 13.927], [13.226, 9.595, 0.01], [12.522, 3.515, 0.315], [9.723, 11.983, 5.749], [8.605, 0.805, 3.782], [12.504, 2.459, 8.85]], "S": [[5.575, 9.861, 7.289], [5.82, 6.723, 4.949], [4.406, 6.768, 8.368], [8.835, 9.675, 1.066], [2.304, 11.371, 11.069], [7.638, 10.708, 13.702], [4.795, 11.472, 4.461], [9.642, 3.027, 12.667], [1.076, 12.057, 9.56], [12.239, 13.416, 10.687], [8.657, 9.549, 10.709], [12.153, 8.151, 1.364], [1.294, 8.765, 9.301], [1.01, 10.677, 1.005], [4.668, 1.052, 9.964], [2.826, 7.05, 2.23], [1.705, 3.128, 4.565], [5.521, 3.34, 12.009], [10.818, 7.52, 5.733], [5.694, 5.431, 1.975], [3.228, 1.192, 0.441], [6.814, 4.779, 12.773], [2.99, 13.478, 1.662], [2.333, 7.0, 0.248], [4.373, 0.765, 4.638], [5.834, 11.805, 2.701], [4.804, 13.526, 11.391], [13.778, 12.041, 1.998], [8.617, 3.592, 6.586], [10.854, 3.668, 9.674], [0.448, 11.366, 5.302], [7.213, 4.881, 9.701], [13.858, 6.796, 3.823], [6.908, 12.253, 9.167], [11.873, 8.043, 9.087], [1.828, 9.377, 7.403], [3.572, 9.881, 4.257], [8.932, 13.047, 2.297], [11.559, 12.88, 4.765], [13.109, 12.751, 6.105], [11.822, 0.323, 8.852], [9.871, 11.417, 7.933], [8.092, 13.469, 5.57], [1.375, 2.358, 11.119], [8.845, 12.871, 8.937], [2.921, 13.043, 12.052], [0.761, 2.895, 9.218], [13.081, 11.649, 10.134], [9.506, 13.921, 0.594], [2.682, 6.101, 5.541], [11.578, 2.162, 12.743], [8.624, 11.164, 11.953], [8.369, 7.648, 1.055], [10.949, 4.784, 1.255], [11.71, 11.331, 13.706], [8.594, 1.521, 11.837], [4.019, 4.412, 11.071], [7.065, 4.438, 0.824], [2.208, 4.039, 11.96], [6.923, 2.162, 3.571], [2.42, 0.059, 7.112], [4.388, 12.025, 1.231], [13.766, 2.209, 1.6], [1.314, 8.123, 3.218], [0.138, 9.547, 6.166], [10.434, 6.75, 12.268], [10.912, 9.189, 4.538], [5.484, 7.957, 13.3], [8.778, 6.13, 9.326], [4.593, 3.34, 7.17], [1.087, 6.765, 9.371], [12.886, 6.356, 9.458], [12.895, 12.908, 0.37], [12.411, 2.937, 6.701], [3.701, 2.857, 1.482], [3.722, 12.458, 7.618], [9.09, 10.145, 4.606], [13.755, 8.475, 12.18], [2.5, 0.061, 5.072], [13.624, 5.205, 13.293]], "Sb": [[4.228, 8.103, 6.057], [6.222, 5.239, 7.274], [6.052, 7.902, 1.803], [4.202, 3.241, 4.703], [5.907, 8.554, 9.31], [5.639, 0.047, 7.879], [8.719, 4.145, 4.166], [1.487, 3.932, 2.288], [11.196, 8.903, 11.4], [10.751, 4.678, 7.399]], "Se": [[8.009, 7.748, 7.976], [7.547, 0.511, 13.506], [3.433, 8.688, 13.247], [10.46, 2.259, 3.703], [11.044, 5.78, 4.386], [0.601, 6.31, 5.958]]}}, "structure_relaxed_by_dft": {"cubic_cell_side_angstrom": 14.05, "positions_angstrom": {"Ge": [[11.847, 6.516, 14.025], [13.214, 9.603, 0.408], [12.286, 3.544, 14.036], [9.752, 12.254, 5.819], [8.733, 1.058, 3.944], [12.522, 2.441, 9.055]], "S": [[5.814, 9.886, 7.071], [6.245, 6.666, 5.016], [4.716, 6.723, 8.43], [8.849, 9.586, 0.956], [2.396, 11.472, 10.95], [7.74, 10.752, 13.717], [5.212, 11.674, 4.22], [9.474, 2.903, 12.211], [1.169, 12.118, 9.416], [12.571, 13.514, 10.957], [8.804, 9.569, 10.746], [12.342, 7.927, 1.613], [1.341, 8.87, 9.372], [0.835, 10.635, 1.543], [4.584, 0.993, 9.945], [2.95, 6.793, 2.465], [0.483, 2.913, 4.248], [5.516, 3.492, 11.711], [10.946, 7.817, 5.625], [5.62, 5.423, 1.743], [3.091, 1.306, 0.434], [6.649, 4.992, 12.613], [2.783, 13.632, 1.575], [2.182, 6.932, 0.552], [4.631, 0.769, 4.612], [5.858, 12.129, 2.318], [4.725, 13.761, 11.545], [13.732, 12.156, 2.364], [8.91, 4.21, 6.496], [11.027, 3.969, 9.645], [0.42, 11.59, 5.687], [7.629, 5.207, 9.694], [0.494, 6.424, 4.689], [6.879, 12.243, 9.379], [12.19, 8.15, 9.254], [1.611, 8.98, 7.259], [4.041, 9.995, 4.068], [9.106, 13.382, 2.529], [11.676, 13.227, 5.11], [13.123, 12.875, 6.535], [11.536, 0.457, 9.476], [9.805, 11.452, 7.93], [8.224, 13.897, 5.776], [1.245, 2.313, 11.435], [8.826, 12.846, 9.078], [2.833, 13.15, 12.04], [0.691, 2.579, 9.451], [13.291, 11.808, 10.09], [9.591, 0.186, 0.772], [1.981, 3.382, 5.527], [11.426, 2.172, 12.494], [8.803, 11.183, 12.008], [8.276, 7.597, 0.714], [10.752, 4.807, 1.001], [11.61, 11.236, 0.297], [8.373, 1.21, 12.012], [3.831, 4.413, 10.951], [6.999, 4.522, 0.513], [2.114, 4.083, 12.045], [7.069, 2.423, 3.348], [2.584, 0.108, 7.091], [4.187, 12.227, 1.092], [13.627, 2.196, 1.148], [1.712, 7.816, 3.781], [14.019, 9.633, 6.244], [10.5, 7.231, 12.439], [11.033, 9.546, 4.497], [5.191, 8.27, 13.526], [9.172, 6.416, 9.309], [5.444, 3.428, 6.975], [1.241, 6.947, 9.824], [13.141, 6.446, 9.695], [12.841, 12.864, 0.671], [12.498, 2.8, 6.858], [3.303, 2.913, 1.66], [3.701, 12.459, 7.484], [9.2, 10.507, 4.448], [13.854, 8.767, 12.541], [2.692, 0.297, 5.044], [13.472, 5.23, 13.182]], "Sb": [[4.446, 8.235, 5.858], [6.637, 5.576, 7.232], [6.094, 7.88, 1.777], [4.945, 3.232, 4.562], [5.977, 8.696, 9.221], [5.646, 13.896, 8.0], [9.064, 4.654, 4.04], [1.015, 3.952, 2.044], [11.501, 9.25, 11.467], [11.287, 4.901, 7.385]], "Se": [[8.235, 7.959, 8.011], [7.542, 0.706, 13.987], [3.1, 8.804, 13.828], [10.571, 2.544, 3.802], [11.319, 6.09, 4.254], [1.495, 5.465, 6.382]]}}, "structure_as_vasp_had_left_it": {"cubic_cell_side_angstrom": 13.992, "positions_angstrom": {"Ge": [[11.885, 6.447, 0.104], [13.178, 9.689, 0.162], [12.523, 3.527, 0.398], [9.757, 12.036, 5.72], [8.704, 0.823, 3.773], [12.465, 2.467, 8.902]], "S": [[5.506, 9.745, 7.317], [5.914, 6.577, 5.094], [4.451, 6.654, 8.445], [8.935, 9.643, 0.854], [2.309, 11.395, 11.012], [7.741, 10.797, 13.658], [4.965, 11.462, 4.496], [9.681, 3.166, 12.602], [1.038, 12.051, 9.529], [12.383, 13.566, 10.875], [8.643, 9.392, 10.753], [12.092, 8.193, 1.467], [1.297, 8.762, 9.338], [0.9, 10.766, 1.171], [4.813, 0.949, 9.997], [2.889, 6.987, 2.245], [1.922, 3.174, 4.676], [5.517, 3.348, 11.953], [10.833, 7.661, 5.805], [5.657, 5.527, 1.875], [3.217, 1.158, 0.421], [6.695, 4.873, 12.729], [2.934, 13.499, 1.638], [2.388, 6.921, 0.259], [4.516, 0.7, 4.612], [5.838, 11.822, 2.657], [4.859, 13.484, 11.442], [13.729, 12.212, 2.075], [8.578, 3.87, 6.487], [10.85, 3.804, 9.605], [0.435, 11.485, 5.451], [7.331, 4.985, 9.74], [13.903, 6.907, 3.773], [6.879, 12.068, 9.135], [11.984, 8.025, 9.155], [1.858, 9.361, 7.405], [3.673, 9.917, 4.371], [9.063, 13.149, 2.278], [11.639, 13.115, 5.041], [13.129, 12.778, 6.393], [11.568, 0.417, 9.186], [9.842, 11.253, 7.84], [8.15, 13.57, 5.586], [1.254, 2.294, 11.278], [8.839, 12.657, 8.932], [2.954, 13.044, 12.036], [0.681, 2.724, 9.328], [13.121, 11.777, 10.246], [9.607, 0.114, 0.599], [2.558, 5.951, 5.624], [11.622, 2.346, 12.696], [8.686, 11.103, 11.85], [8.309, 7.662, 0.735], [10.922, 4.797, 1.329], [11.639, 11.378, 13.915], [8.608, 1.594, 11.918], [3.925, 4.295, 11.053], [7.049, 4.574, 0.71], [2.115, 4.003, 12.006], [7.035, 2.206, 3.434], [2.469, 0.068, 7.057], [4.312, 12.027, 1.27], [13.805, 2.181, 1.645], [1.425, 8.107, 3.222], [0.23, 9.578, 6.147], [10.585, 6.74, 12.323], [11.12, 9.336, 4.69], [5.392, 8.268, 13.369], [8.878, 6.176, 9.359], [4.882, 3.371, 7.015], [1.151, 6.789, 9.455], [12.98, 6.323, 9.444], [12.832, 12.995, 0.427], [12.454, 2.95, 6.718], [3.669, 2.839, 1.468], [3.65, 12.474, 7.616], [9.312, 10.291, 4.35], [13.787, 8.606, 12.349], [2.629, 0.061, 5.002], [13.699, 5.249, 13.566]], "Sb": [[4.17, 8.013, 6.113], [6.353, 5.322, 7.241], [6.102, 7.991, 1.756], [4.443, 3.189, 4.545], [5.823, 8.502, 9.405], [5.672, 13.875, 7.911], [8.732, 4.247, 4.004], [1.486, 3.894, 2.332], [11.329, 8.914, 11.461], [10.915, 4.797, 7.316]], "Se": [[8.001, 7.756, 8.078], [7.612, 0.674, 13.661], [3.263, 8.756, 13.388], [10.51, 2.358, 3.786], [11.059, 5.927, 4.387], [0.52, 6.353, 5.951]]}}, "notes_on_the_results": {"why_null": "Values of youngs_modulus_gpa, bulk_modulus_gpa, shear_modulus_gpa and electronic_dielectric_constant that aren't known to be sound are left out."}, "run_times": ["melt and quench on a learned NEP in LAMMPS, and an anneal on PET-MAD-S 1.6, 6 runs (97 to 103 atoms): 975 to 1,247 s each on 4 vCPUs (AMD EPYC).", "r²SCAN+rVV10 relaxation in our DFT code, 5 runs (97 to 103 atoms): 114 to 394 s each on 8 vCPUs (AMD EPYC).", "r²SCAN optical spectrum and HSE06 levels in our DFT code, 5 runs (97 to 103 atoms): 69 to 159 s each on 16 vCPUs (AMD EPYC, Intel Xeon)."]}